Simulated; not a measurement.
{"formula": "RbSrNpBr6", "space_group": "P-31c", "property": "relaxed structure and formation energy", "method": {"name": "r²SCAN+rVV10", "program": "dft", "known_error": "On compounds of Pa to Cm in our tests, with or without rVV10, it missed over 50 measured formation enthalpies by 0.07 to 0.08 eV per atom and 147 volumes by 2.2% on average."}, "notes": ["A learned potential took the relaxation's first steps, and DFT finished it. No distortion of lower symmetry was looked for, except any that an order of spins or orbitals brings, so the crystal may be unstable against one.", "The values with spin–orbit coupling rest on a further run, with no atom moved and the spins started along c. All the others leave it out. With Pa to Cm we haven't tested the coupling's effect on the formation energy against measurement, and it can differ much between functionals and between programs.", "The hull is built from a list of measured and predicted phases of these elements, in the same method. Most of those were relaxed by a learned potential and then loosely by DFT, which in a few left the potential's cell as it was.", "In our tests the cohesive energies of Th to Cm missed by up to 1 eV per atom.", "Our list of phases has no other structure of this formula, so none was compared.", "A partly filled 5f shell has several states in r²SCAN, and a calculation can end in one that is up to 0.1 eV per atom above the lowest, with another gap and another ranking of the magnetic orders.", "The moments on neptunium are the spins alone, without the orbital moment, which opposes the spin and is usually as large or larger. The real moments on neptunium, and their order, may be quite different, or they may vanish.", "Neptunium has no stable isotope, so this crystal is radioactive.", "With spin–orbit coupling a gap in r²SCAN+rVV10 is usually too narrow, so it needn't be nearer the real one than the gap without.", "r²SCAN+rVV10 can choose the wrong magnetic order, or give one to a crystal that really has none."], "caution": "Some of these results are doubtful; see the notes after them.", "values": {"formation_energy_eV_per_atom": -2.073, "energy_above_hull_meV_per_atom": 70, "cohesive_energy_eV_per_atom": 3.92, "band_gap_eV": 1.91, "gap_is_direct": false, "least_direct_gap_eV": 1.93, "density_g_per_cm3": 4.11, "volume_Å3_per_atom": 39.96, "magnetic_order": "ferromagnetic", "kind_of_order_is_decided_in_this_method": false, "net_moment_μB_per_formula_unit": 4.0, "formation_energy_with_spin_orbit_eV_per_atom": -2.044, "band_gap_with_spin_orbit_eV": 1.76, "dimensions_of_bonding": 3, "is_polar": false, "nearest_neighbours_Å": {"Np–Br": 2.9, "Sr–Br": 3.03, "Rb–Br": 3.39}, "neighbours": {"Rb": "6 Br at 3.39 Å [RbBr₆ octahedron, angles 85 to 95°]", "Sr": "6 Br at 3.03 Å [SrBr₆ octahedron, angles 80 to 96°]", "Np": "6 Br at 2.90 Å [NpBr₆ octahedron, angles 84 to 96°]", "Br": "1 Np at 2.90 Å, 1 Sr at 3.03 Å and 1 Rb at 3.39 Å"}, "lowest_mixture_of_other_formulas": [{"formula": "RbSr2Br5", "space_group": "P2_1/c", "share_of_atoms": 0.444, "formation_energy_eV_per_atom": -2.347, "structure_is_from": "the Materials Project"}, {"formula": "NpBr3", "space_group": "P6_3/m", "share_of_atoms": 0.333, "formation_energy_eV_per_atom": -1.952, "structure_is_from": "the Materials Project"}, {"formula": "Rb2NpBr5", "space_group": "Pnma", "share_of_atoms": 0.222, "formation_energy_eV_per_atom": -2.021, "structure_is_by_analogy": true}], "energy_above_that_mixture_meV_per_atom": 70}, "structure": {"cell": {"a": 7.772, "c": 13.752}, "sites": [["Rb", "2b", 0, 0, 0], ["Sr", "2c", "1/3", "2/3", 0.25], ["Np", "2d", "2/3", "1/3", 0.25], ["Br", "12i", 0.0132, 0.3775, 0.6292]], "relaxed_in": "r²SCAN+rVV10", "before_relaxation": {"source": "a calculated one from the Alexandria database", "space_group": "P-31c", "cell": {"a": 7.838, "c": 14.752}, "sites": [["Rb", "2b", 0, 0, 0], ["Sr", "2c", "1/3", "2/3", 0.25], ["Np", "2d", "2/3", "1/3", 0.25], ["Br", "12i", 0.0159, 0.3771, 0.6377]]}}, "notes_on_the_results": {"notes": ["Through its 6 Br, Sr shares edges with 3 Np. Through its 6 Br, Np shares edges with 3 Sr. That count leaves out Rb.", "The formation energy is relative to bcc Rb, fcc Sr (ferromagnetic in r²SCAN+rVV10, unlike the real metal; the moments lower that metal by about 8 meV per Sr atom), α-Np and solid Br₂.", "The magnetic order is undecided, since the lowest states are too close to rank with confidence. The spins lie 7.7 Å or more apart and hardly couple, so they would be paramagnetic at all but the lowest temperatures.", "A distortion to a lower symmetry strains the crystal by up to 0.8% and shifts atoms by up to 0.03 Å, which is averaged out in the structure that is given.", "The band gap is indirect, from Γ to L. Both edges of the gap belong to the majority spin. The least direct gap within one spin lies at Γ. r²SCAN puts the filled 5f levels of neptunium too high and the empty ones too low, so the real gap may be much wider than r²SCAN's, as it was by 1.5 to 2 eV in our tests of three dioxides."]}, "run_times": {"relaxation_and_ground_state": ["The learned potential PET-OMat, first guess at the structure, which DFT may not use (18 atoms): 9 s on 4 vCPUs (Intel Xeon).", "r²SCAN+rVV10 single point (18 atoms, 18 k-points, spin-polarised): 2.8 min on 4 vCPUs (Intel Xeon).", "r²SCAN+rVV10 single point, 29 runs (spin-polarised): from 21 s (18 atoms, 48 k-points, light settings) to 14 min (36 atoms, 24 k-points, light settings) on 16 vCPUs, summing to 80 min.", "r²SCAN+rVV10 relaxation, 10 runs (spin-polarised): from 83 s (18 atoms, 18 k-points, 7 steps) to 7.7 min (18 atoms, 18 k-points, 10 steps) on 16 vCPUs, summing to 38 min.", "r²SCAN+rVV10 relaxation, 6 runs (spin-polarised): from 7.1 min (18 atoms, 75 k-points, 6 steps) to 56 min (36 atoms, 12 k-points, 14 steps) on 32 vCPUs (Intel Xeon), summing to 2.2 h.", "r²SCAN+rVV10 relaxation, with its SCF unconverged, 3 runs (36 atoms, 12 k-points, spin-polarised): from 4.7 min to 14 min (3 steps) on 16 vCPUs, summing to 24 min.", "r²SCAN+rVV10 single point with band energies, 3 runs (18 atoms, spin-polarised): from 84 s (8 k-points, bands at 18 k-points) to 2.6 min (60 k-points, bands at 15 k-points) on 16 vCPUs, summing to 5.7 min.", "r²SCAN+rVV10+SOC single point with band energies, 2 runs (18 atoms, 8 k-points): 23 min (bands at 18 k-points) and 38 min (with a search for the band edges over many further k-points) on 16 vCPUs (Intel Xeon).", "Together these used 126 vCPU-hours."]}}